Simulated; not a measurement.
{"formula": "GeSb3Se6", "space_group": "R3", "property": "relaxed structure and formation energy", "method": {"name": "r²SCAN+rVV10", "program": "dft", "known_error": "On layered crystals in our tests, it missed measured formation enthalpies by 0.08 eV per atom and volumes by 1.9% on average. Its competing phases and elements may have used any of our builds. Put on one zero, their energies agreed within 0.13 meV per atom in nine of ten, but about one magnetic run in fifty ended in another state."}, "notes": ["A learned potential took the relaxation's first steps, and DFT finished it. No distortion of lower symmetry was looked for, except any that an order of spins or orbitals brings, so the crystal may be unstable against one.", "The values with spin–orbit coupling rest on a further run, with no atom moved. All the others leave it out.", "The hull is built from a list of measured and predicted phases of these elements, in the same method. Most of those were relaxed by a learned potential and then loosely by DFT, which in a few left the potential's cell as it was.", "The states at the Fermi level are averaged over about 0.1 eV.", "A label such as Sb1 counts that element's sites, in the structure's order.", "The formation energy is relative to diamond Ge, rhombohedral Sb and trigonal Se.", "Our list of phases has no other structure of this formula, so none was compared."], "values": {"formation_energy_eV_per_atom": -0.169, "energy_above_hull_meV_per_atom": 117, "cohesive_energy_eV_per_atom": 3.03, "band_gap_eV": 0.0, "states_at_fermi_level_per_eV_per_atom": 0.3, "unenhanced_sommerfeld_coefficient_mJ_per_K2_per_mol_of_atoms": 0.71, "density_g_per_cm3": 5.04, "volume_Å3_per_atom": 30.01, "magnetic_order": "none", "formation_energy_with_spin_orbit_eV_per_atom": -0.165, "band_gap_with_spin_orbit_eV": 0.0, "states_at_fermi_level_with_spin_orbit_per_eV_per_atom": 0.3, "dimensions_of_bonding": 2, "is_polar": true, "nearest_neighbours_Å": {"Ge–Se": 2.47, "Sb–Se": 2.6}, "neighbours": {"Ge": "6 Se (3 at 2.47 and 3 at 3.29 Å) [GeSe₃ trigonal pyramid]", "Sb1": "6 Se (3 at 2.60 and 3 at 3.38 Å) [SbSe₃ trigonal pyramid]", "Sb2": "6 Se (3 at 2.62 and 3 at 3.26 Å) [SbSe₃ trigonal pyramid]", "Sb3": "6 Se (3 at 2.61 and 3 at 3.35 Å) [SbSe₃ trigonal pyramid]", "Se1": "1 Ge at 2.47 Å and 3 Sb (1 at 2.61, 1 at 3.26 and 1 at 3.38 Å)", "Se2": "3 Sb (1 at 2.60, 1 at 2.62 and 1 at 3.35 Å, the nearest two 98° apart) and 1 Ge at 3.29 Å"}, "shortest_distances_of_other_pairs_Å": {"Sb–Sb": 3.81, "Ge–Sb": 3.94}, "lowest_mixture_of_other_formulas": [{"formula": "Sb2Se3", "space_group": "Pnma", "share_of_atoms": 0.75, "formation_energy_eV_per_atom": -0.289, "structure_is_from": "the Materials Project"}, {"formula": "GeSe2", "space_group": "I-42d", "share_of_atoms": 0.15, "formation_energy_eV_per_atom": -0.301, "structure_is_from": "the Materials Project"}, {"formula": "GeSe", "space_group": "R-3m", "share_of_atoms": 0.1, "formation_energy_eV_per_atom": -0.242, "structure_is_from": "Alexandria"}], "energy_above_that_mixture_meV_per_atom": 117}, "structure": {"cell": {"a": 6.81, "c": 22.416}, "sites": [["Ge", "3a", 0, 0, 0], ["Sb", "3a", 0, 0, 0.177], ["Sb", "3a", 0, 0, 0.5073], ["Sb", "3a", 0, 0, 0.6772], ["Se", "9b", -0.0024, 0.3573, 0.2812], ["Se", "9b", 0.0063, 0.6412, 0.7782]], "relaxed_in": "r²SCAN+rVV10", "before_relaxation": {"source": "a calculated one from the Alexandria database", "space_group": "R3", "cell": {"a": 7.031, "c": 22.184}, "sites": [["Ge", "3a", 0, 0, 0], ["Sb", "3a", 0, 0, 0.1777], ["Sb", "3a", 0, 0, 0.5065], ["Sb", "3a", 0, 0, 0.6783], ["Se", "9b", 0.0006, 0.3793, 0.2781], ["Se", "9b", 0.0097, 0.6219, 0.7747]]}}, "notes_on_the_results": {"notes": ["Through its 6 Se, Ge shares a face with 1 Sb, edges with 3 Sb, and corners with 9 Sb. Through its 6 Se, Sb1 shares a face with 1 Ge, edges with 3 Sb, and corners with 3 Ge and 6 Sb (Sb–Se–Sb 129 to 131°). Through its 6 Se, Sb2 shares a face with 1 Sb, edges with 3 Sb, and corners with 6 Ge and 3 Sb (Sb–Se–Sb 128°). Through its 6 Se, Sb3 shares a face with 1 Sb, edges with 3 Ge, and corners with 9 Sb (Sb–Se–Sb 128 to 131°).", "The strongest bonds, judged by their lengths, form layers, and the shortest contact between those is Sb–Se at 3.26 Å.", "The GeSe in the mixture lies 29 meV per atom below a measured form, which is in space group Pnma (COD 1528768).", "The relaxation ended with a net 0.25 μB in its cell of 10 atoms, which counts as only a trace, so the final run had no spin."]}, "run_times": {"relaxation_and_ground_state": ["The learned potential PET-MAD, first guess at the structure, which DFT may not use (10 atoms): 12 s on 4 vCPUs (AMD EPYC).", "r²SCAN+rVV10 single point, 2 runs (10 atoms): 13 s (100 k-points, light settings) and 16 s (36 k-points, spin-polarised) on 4 vCPUs (AMD EPYC).", "r²SCAN+rVV10 single point (10 atoms, 100 k-points, spin-polarised, light settings): 8 s on 16 vCPUs (AMD EPYC).", "r²SCAN+rVV10 relaxation, 2 runs (10 atoms): 23 s (320 k-points, 6 steps) and 78 s (162 k-points, spin-polarised, 10 steps) on 16 vCPUs (AMD EPYC).", "r²SCAN+rVV10 single point with band energies (10 atoms, 196 k-points, bands at 132 k-points): 21 s on 16 vCPUs (AMD EPYC).", "r²SCAN+rVV10 single point with density of states (10 atoms, 81 k-points, 648-point k-mesh for the density of states): 17 s on 16 vCPUs (AMD EPYC).", "r²SCAN+rVV10+SOC single point with density of states (10 atoms, 81 k-points, 648-point k-mesh for the density of states): 43 s on 16 vCPUs (AMD EPYC).", "Together these used 53 vCPU-minutes."]}}